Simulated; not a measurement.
{"formula": "SrNiIrSn2", "space_group": "I-4m2", "property": "orbital make-up of the electronic states", "method": {"name": "r²SCAN, with Löwdin's projections of the states", "program": "our DFT code", "known_error": "In our tests on 61 crystals, our DFT code and VASP agreed within 0.05 eV on a centre and 1 point on a share nine times in ten, but another choice of orbitals often changes a share by 10 to 60% of itself, and typically moves a centre by 0.1 eV, or by 0.3 for an early metal's d and 0.7 for a metal's p."}, "notes": ["Our DFT code projects the states on free atoms' orbitals, made orthogonal by Löwdin's method, and our own script averages over energy, so counts and shares are approximate.", "A shell's centre is the mean energy of the middle 80% of its filled states, over all its element's atoms, and its marks are the means around their 10% and 90% points. Its count includes its share of the bonds, so a formally empty shell has one too.", "Energies are from the Fermi level, and states are counted down to −12 eV, or −17 for Sn 5s and Sn 5p. A shell may have gaps between its marks, so its centre is a mean and needn't be a level. Weight in a distant band can pull a mark far out, and the centre too.", "Densities of states are of both spins, and are converged to about 5%, except beside narrow peaks and in dips. Those at the Fermi level are averaged over about 0.1 eV, so beside a steep edge they take in its tail.", "The rest of the states lies in shells that aren't named, such as most elements' outer s, or in no orbital, as between the atoms. Most metals' empty p shells aren't projected on, so their neighbours' counts and shares take in part of that weight.", "The empty d shell of Sr is projected on for the shares, and not for the counts.", "The d shell of Sr is wide enough to take in part of the neighbours' states, so its weight at the Fermi level can be too high.", "These states are calculated without spin–orbit coupling, which would split Ir 5d and Sn 5p."], "caution": "The crystal's structure or ground state is in some doubt; see the notes after the results.", "values": {"filled_shells": {"Ni 3d": {"electrons_per_atom": 8.9, "centre_eV": -1.93, "lower_mark_eV": -3.0, "upper_mark_eV": -1.1}, "Ir 5d": {"electrons_per_atom": 8.3, "centre_eV": -2.69, "lower_mark_eV": -4.4, "upper_mark_eV": -1.1}, "Sn 5s": {"electrons_per_atom": 1.5, "centre_eV": -7.98, "lower_mark_eV": -9.5, "upper_mark_eV": -3.2}, "Sn 5p": {"electrons_per_atom": 3.1, "centre_eV": -3.17, "lower_mark_eV": -5.5, "upper_mark_eV": -0.8}}, "states_at_the_fermi_level_per_eV_per_atom": 0.55, "mean_states_per_eV_per_atom_in_ranges_from_the_fermi_level": {"−1.5 to 0 eV": 0.65, "−0.3 to 0 eV": 0.44, "0 to 0.3 eV": 0.68, "0 to 1.5 eV": 0.5}, "shares_at_the_fermi_level_percent": {"Ni 3d": 26, "Ir 5d": 25, "Sn 5p": 24, "Sr 4d": 13, "Sn 5s": 3, "the rest": 8}, "states_at_the_fermi_level_per_eV_per_atom_of_its_element": {"Sr 4d": 0.36, "Ni 3d": 0.72, "Ir 5d": 0.68, "Sn 5s": 0.041, "Sn 5p": 0.33}}, "structure": {"cell": {"a": 4.421, "c": 11.382}, "sites": [["Sr", "2a", 0, 0, 0], ["Ni", "2c", 0, 0.5, 0.25], ["Ir", "2d", 0, 0.5, 0.75], ["Sn", "4e", 0, 0, 0.3676]], "relaxed_in": "r²SCAN", "starting_structure": "a calculated one from the Alexandria database"}, "ground_state": {"method": "r²SCAN", "program": "our DFT code", "energy_above_hull_meV_per_atom": 92, "magnetic_order": "antiferromagnetic", "kind_of_order_is_decided_in_this_method": false}, "notes_on_the_results": {"notes": ["Within 1.5 eV of the Fermi level the density of states, per eV and atom and averaged over about 0.1 eV, is highest (1.72) at the lower end of that range. Within 1.5 eV of the Fermi level it is lowest (0.26) at the upper end of that range.", "The remaining notes are on the crystal's structure and ground state.", "The magnetic order is undecided, since the lowest states are too close to rank with confidence. Only some starts reach its moments, and DFT often gives such a metal moments that the real one lacks, so this one's may not be real."]}, "run_times": {"this_property": ["Our DFT code, r²SCAN single point with density of states, 2 runs (10 atoms, 192 k-points, 1,350-point k-mesh for the density of states, spin-polarised): 75 to 87 s each on 16 vCPUs (Intel Xeon).", "Of these, the runs added for the analysis of the shells (methods run: r²SCAN) used 23 vCPU-minutes.", "Of these, the runs added for the analysis of the Fermi level (methods run: r²SCAN) used 20 vCPU-minutes.", "A calculation may also rest on runs that weren't added for it."]}}